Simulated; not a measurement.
{"formula": "Mg2GeSe4", "space_group": "Pnma", "property": "the band gap in LAK, TASK, mTASK or HLE17, semilocal stand-ins for a hybrid", "method": {"name": "a meta-GGA made for gaps, starting from the crystal as relaxed in r²SCAN", "program": "VASP 6.6.1", "settings": {"functional": "TASK"}, "run_in": "TASK", "in_general": "Each meta-GGA is self-consistent on the ground state's structure and magnetic order, without spin–orbit coupling. Against measured gaps, our mean signed errors for s–p semiconductors and for insulators over 4.5 eV were: TASK +0.1 and −0.5 eV, mTASK +0.4 and +0.5, LAK −0.2 and −2.4, HLE17 −0.3 and −1.7, and r²SCAN −0.6 and −2.5. All were low for oxides with empty d shells, and TASK averaged −0.7 in oxides and fluorides. VASP gives the levels, and our own scripts find the band edges. Any check in GPAW calls Libxc through a wrapper of our own for LAK and HLE17, and makes some of its PAW files afresh."}, "values": {"band_gap_in_TASK_in_eV": 2.47, "excess_of_the_least_direct_gap_over_the_band_gap_in_TASK_in_eV": 0.14}, "structure": {"cell": {"a": 13.503, "b": 7.856, "c": 6.341}, "sites": [["Mg", "4a", 0, 0, 0], ["Mg", "4c", 0.2312, 0.25, 0.4968], ["Ge", "4c", 0.4116, 0.25, 0.9108], ["Se", "4c", 0.0709, 0.25, 0.748], ["Se", "4c", 0.4073, 0.25, 0.2787], ["Se", "8d", 0.168, 0.5157, 0.2458]], "relaxed_in": "r²SCAN", "starting_structure": "a calculated one from the Materials Project"}, "notes_on_the_results": {"notes": ["Band gap in TASK, by VASP, on the structure that r²SCAN gave: 2.47 eV, indirect, from Γ to a point near k = (0, 0, 0.34). The least direct gap is 2.61 eV, at a point near k = (0, 0, 0.3). Here k is in the reciprocal axes of the conventional cell.", "Band gap in r²SCAN itself, by our DFT code in the ground state: 1.87 eV, indirect, from Γ to a point near k = (0, 0, 0.33)."]}, "run_times": {"this_calculation": ["VASP, TASK ground state and band-edge search (28 atoms, 18 k-points): 19 min on 16 vCPUs (AMD EPYC)."]}}